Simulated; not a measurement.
{"formula": "CsHg2MnBr8", "space_group": "P-1", "property": "refractive index and optical absorption", "method": {"name": "r²SCAN+U+rVV10 by independent particles, moved to HSE06's gap, without excitons, local fields, phonons or spin–orbit coupling", "program": "dft", "known_error": "We have no test on magnets, and in our tests on 54 other crystals with direct gaps over 1.2 eV, it missed the refractive index measured below the gap by 3% on average."}, "notes": ["HSE06 can hold up moments and open a false gap in a compound that is really a metal, as many with one d electron or a mixed valence are.", "The onsets share the error of HSE06's gap. We have no test on such magnets, and in our tests on 44 magnetic insulators of 3d metals HSE06 missed the measured gap by 0.7 eV on average.", "Coordinates of k are in the reciprocal axes of the conventional cell.", "The remaining notes are on the crystal's structure and ground state.", "In our tests on five chlorides and bromides, the gap in r²SCAN with a U was up to 1.5 eV too narrow.", "r²SCAN+U+rVV10 can choose the wrong magnetic order, or give one to a crystal that really has none."], "caution": "Some of these results are doubtful; see the notes after them.", "values": {"refractive_index_at_long_wavelengths": 2.2, "electronic_permittivity": 4.85, "refractive_index_at_589_nm": 2.2, "refractive_index_at_589_nm_by_polarisation": {"at 46° from a": 1.69, "at 24° from c": 2.08, "at 41° from b": 2.73}, "birefringence_at_long_wavelengths": 0.205, "birefringence_at_589_nm": 1.044, "abbe_number": null, "onset_of_direct_absorption_at_1_per_μm_eV": 1.49, "onset_above_band_gap_eV": 0.32, "onset_of_direct_absorption_at_10_per_μm_eV": 1.86, "direct_absorption_at_589_nm_per_μm": 11, "efficiency_of_an_ideal_solar_cell_0.5_μm_thick_by_direct_absorption_percent": 24.0}, "structure": {"cell": {"a": 6.844, "b": 6.688, "c": 8.67, "alpha": 73.59, "beta": 83.59, "gamma": 80.65}, "sites": [["Cs", "1a", 0, 0, 0], ["Hg", "2i", 0.4522, 0.5018, 0.7806], ["Mn", "1g", 0, 0.5, 0.5], ["Br", "2i", 0.0629, 0.5672, 0.7811], ["Br", "2i", 0.2221, 0.1712, 0.5606], ["Br", "2i", 0.2903, 0.7176, 0.3658], ["Br", "2i", 0.4715, 0.2031, 0.0981]], "relaxed_in": "r²SCAN+U+rVV10 (U = 1.7 eV on Mn)", "starting_structure": "a calculated one from the Alexandria database"}, "ground_state": {"method": "r²SCAN+U+rVV10", "program": "dft", "energy_above_hull_meV_per_atom": 46, "magnetic_order": "ferromagnetic", "kind_of_order_is_decided_in_this_method": false}, "notes_on_the_results": {"notes": ["Every transition is moved up by 0.75 eV, which makes the least direct gap 1.34 eV, as in HSE06. The band gap in HSE06 is 1.17 eV, and without phonons nothing is absorbed between the two.", "The transition across r²SCAN+U+rVV10's least direct gap, at the zone-boundary point k = (0.5, 0.5, 0.5), is forbidden or nearly so: its Kane energy 2|p|²/m is under 0.01 eV. No transition at that point up to 3.0 eV higher has a mean Kane energy of 1 eV.", "Some polarisation reaches 1 per μm at 1.45 eV, and at 1.56 eV all of them do, a spread of 0.11 eV. The first polarisation lies at 28° from c and the last at 17° from a, 85° apart.", "Up to 8 eV, the mean ε₂, smoothed by 0.1 eV, has peaks of 2.3 at 1.9 eV and 4.0 at 4.3 eV.", "Light of 589 nm lies above the direct gap, so the index there is the real part of a complex one, which we haven't tested and which can change fast with the wavelength. The mean index doesn't rise from 656 nm to 486, where it is 2.32 and 2.03, so it has no Abbe number.", "Sunlight (AM1.5G) offers 41.6 mA/cm² above the band gap of 1.17 eV, of which a film 500 nm thick on a mirror, with no reflection at its front, absorbs 30.1 by direct transitions. With only the radiative loss of a perfect absorber with that gap, a film's efficiency would be 24.0%. That is as uncertain as the absorption near the edge.", "The shift exceeds the gap that it corrects, so the strength of the absorption near the edge is uncertain. Where that absorption is strong, the index is uncertain too, even at long wavelengths. In a magnet one shift for all transitions is crude, and those within an ion's own shell, which colour many such crystals, are missing. If p, d or f levels of Hg form a band edge, spin–orbit coupling mixes them, which can brighten a weak or forbidden transition, though not one that parity forbids, and can shrink the spread between polarisations.", "The remaining notes are on the crystal's structure and ground state.", "The crystal's relaxation moved far from the starting structure.", "The magnetic order is undecided, since the lowest states are too close to rank with confidence.", "The gap depends on the order: in r²SCAN+U+rVV10 and on the same k-points, another state, with opposed spins and no net moment, has a gap that is 0.11 eV wider."]}, "run_times": {"this_property": ["HSE06 single point with band energies (12 atoms, 3×3×3 k-mesh, bands at 8 k-points, spin-polarised): 27 s on 16 vCPUs (AMD EPYC).", "r²SCAN+U+rVV10 single point with independent-particle optics (12 atoms, 144 k-points, 133 bands, k·p interpolation between the k-points, spin-polarised): 3.5 min on 16 vCPUs (Intel Xeon).", "r²SCAN+U+rVV10 single point with independent-particle optics (12 atoms, 144 k-points, 1 k-point for the optics, 25 empty bands, spin-polarised): 94 s on 16 vCPUs (Intel Xeon).", "Together these used 88 vCPU-minutes."]}}